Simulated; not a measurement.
{"formula": "MgCoFeO4", "space_group": "P4_122", "property": "band gap", "method": {"name": "HSE06, without phonons or spin–orbit coupling", "program": "dft", "known_error": "In our tests on 44 magnetic insulators of 3d metals, HSE06 missed the measured gap, mostly an edge of absorption, by 0.7 eV on average, and was usually too wide."}, "notes": ["Those differ slightly, which adds to the error of any difference between the runs, and can by itself fail a check.", "Whether the gap is direct is judged in the zone of the magnetic cell, which is twice as large as the crystal's primitive cell and folds its bands.", "If this gap lies between the filled and the empty d levels of Co, HSE06 may overstate it, since in pyrite it sets such levels over 1 eV farther apart than GW does (Zhang and Jiang, 2021, Front. Chem. 9, 747972).", "Excitations within a partly filled d shell can absorb light far below this gap.", "The remaining notes are on the crystal's structure and ground state.", "r²SCAN+U can choose the wrong magnetic order, or give one to a crystal that really has none."], "structure": {"cell": {"a": 5.863, "c": 8.256}, "sites": [["Mg", "4c", 0.2473, 0.2473, 0.375], ["Co", "4a", 0, 0.2434, 0], ["Fe", "4b", 0.5, 0.2425, 0], ["O", "8d", 0.0192, 0.2391, 0.7672], ["O", "8d", 0.24, 0.4721, 0.9948]], "relaxed_in": "r²SCAN+U (U = 2.3 eV on Co and 2.5 eV on Fe)", "starting_structure": "a calculated one from the Open Quantum Materials Database"}, "values": {"band_gap_eV": 3.45, "gap_type": "indirect", "least_direct_gap_eV": 3.48, "sizes_of_the_largest_moments_within_atomic_spheres_μB": {"Fe": 4.06, "O": 0.2}}, "ground_state": {"method": "r²SCAN+U", "program": "dft", "energy_above_hull_meV_per_atom": 34, "band_gap_eV": 2.41, "magnetic_order": "antiferromagnetic"}, "run_times": {"this_property": ["HSE06 single point with band energies (56 atoms, 8 k-points, bands at 4 k-points, spin-polarised): 4.0 min on 32 vCPUs (Intel Xeon).", "PBEsol+U single point (56 atoms, 4 k-points, spin-polarised): 20 s on 4 vCPUs (Intel Xeon).", "PBEsol+U single point (56 atoms, 4 k-points, spin-polarised): 37 s on 16 vCPUs (Intel Xeon).", "HSE06 single point with band energies, 2 runs (56 atoms, 8 k-points, bands at 4 k-points, spin-polarised): 13 to 21 min each on 32 vCPUs (Intel Xeon).", "PBEsol+U search for the lowest filling of the orbitals (56 atoms, 4 k-points, spin-polarised, light settings): 30 s on 4 vCPUs (Intel Xeon).", "Together these used 20 vCPU-hours."]}}